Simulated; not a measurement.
{"conductor": "Nb (bcc)", "grain_boundary": "asymmetric 61.9° boundary (1 -5 5)/(-7 -1 1) (Σ17)", "series": ["Asymmetric high-angle grain boundaries in Nb (bcc)", "The asymmetric 61.9° boundary (1 -5 5)/(-7 -1 1) (Σ17) in cubic conductors"], "method_of_the_energies": "Plane-wave PAW DFT in our DFT code, at 0 K, without vibrations or spin–orbit coupling. The periodic cell has 276 atoms, and two boundaries about 16 Å apart, which an inversion makes alike. r²SCAN relaxed its atoms (to 0.015 eV/Å, on a coarser mesh, and without the program's test for saddles) and its third vector. The energies are single points on a mesh of 14 k-points in the whole zone, in a single layer along the normal, with a Gaussian smearing of 0.15 eV extrapolated to none, and with the search for lower electronic states on. Those in PBEsol and RPBE are on r²SCAN's structures, scaled evenly to each method's own bulk volume. The plane waves fade out smoothly around 450 eV in r²SCAN, 450 eV in PBEsol and 450 eV in RPBE. The boundary's energy is the excess over the perfect crystal, on the same k-points in the plane, so that much of their error cancels.", "method_of_the_resistance": "Landauer transmission at zero bias between two semi-infinite perfect crystals, from plane-wave PAW DFT in our DFT code, in r²SCAN, PBEsol and LAK (the meta-GGA of Lebeda, Aschebrock and Kümmel), all on one structure. The junction's potential comes from a slab of 400 atoms, with about 15 Å or more of each crystal, k-points that span 38 Å or more, a Gaussian smearing of 0.1 eV and no search for lower electronic states. Each crystal's potential comes from a bulk run of its own. The plane waves fade out smoothly around 330 eV in r²SCAN, 300 eV in PBEsol and 570 eV in LAK. The conductance per area, G, is averaged over the electrons' energies at 300 K, with the atoms at rest, and is summed over 32 inequivalent k-points in r²SCAN, on a fixed mesh of 10×6. With G₁ and G₂ the perfect crystals' ballistic conductances, the specific resistance is 1/G − (1/G₁ + 1/G₂)/2, a formula that takes the arriving electrons' directions to be randomised. 1 fΩ m² is 10⁻¹⁵ Ω m². The junction is one boundary of the periodic cell, cut midway to the next on each side, and not relaxed again. The program's second, refined self-consistent run was left out.", "structure_found_by": "Learned potentials only proposed the structures. 2 independent searches, and one more from their best, made 1,692 trials on the learned NEP89 and PET-MAD-XS, many with annealing, that varied the grains' slide and the boundary's number of atoms. The learned PET-MAD ranked the best. r²SCAN relaxed 5 candidates, and this is the lowest that ended soundly, as the relaxation's mesh ranked them. No larger repeat was tried, and the search kept the boundary to a layer about 10 Å thick.", "tests": "These tests began from our usual meshes, which have a single layer of k-points along the normal. We tested one randomly drawn high-angle boundary in each of nine conductors, in r²SCAN. Grains about 1.7 times as thick changed the energy by at most 3%. Outside MoSi2, they changed the resistance by 4% in Cu and by under 2% in the rest. In six, 18 Å of each crystal in place of 11, and a finer sum over k-points, each changed the resistance by under 1%. MoSi2's changed by 7% with a longer slab and by 2% with a finer sum. Searches twice as long, from other seeds, changed the energy by at most 1.9% for eight boundaries in elemental metals and eight in compounds, but two of their resistances by 5 and 9%. For one boundary each in CoAl, RhAl, IrAl, NiSi and NiSi2, 22 Å of each crystal in place of 15 changed the resistance by at most 0.4%, though a crystal's potential had strayed by up to 0.5 eV. On 15 ordered grain boundaries in 11 conductors, 25 Å of each crystal in the slab changed the resistance by at most 0.5%. As a second code, SIESTA with TBtrans repeated 21 of our smaller general boundaries and faults in PBEsol, on the same structures and by the same formula. Of those, 9 had guests, and all were drawn at random. Our DFT code's whole resistance differed from SIESTA's by a median 0.9%, and by at most 19%.", "lab_check": "This method missed its lab check. As a share of what measured polycrystals show for each boundary crossed, which is itself uncertain by up to twofold, the median resistance of three to five clean general boundaries was about 110% in Al, 30% in Cu and 30% in Ni. Against less certain measurements it was about 110% in Ag, 50% in Au and 90% in Mo. In Zn the search gave too few boundaries to compare. Earlier studies by this method missed too, as real boundaries in bulk metals resisted more than the calculated ones. These energies haven't been compared with measurements.", "geometry": {"chosen": "At random, from the boundaries with unlike planes on the two sides that fit a small periodic cell, are turned by over 15° and lie over 10° from a symmetric one, leaving out those near Σ3 to Σ11. It stands for a general boundary, but isn't a draw from a real film's.", "lower grain": {"plane": "(1 -5 5)", "along_x": "[0 -1 -1]"}, "upper grain": {"plane": "(-7 -1 1)", "along_x": "[0 -1 -1]"}, "disorientation_deg": 61.9, "that_smallest_equivalent_rotation's_axis_from_the_boundary's_normal_deg": 37, "sigma": 17, "largest_strain_of_either_grain_in_the_plane_percent": 0.0, "r²SCAN_lattice_constants_A": [3.303, 3.303, 3.303]}, "doubts": ["Some of these results are doubtful; see the notes after them."], "energy_J_m2": {"r²SCAN": 1.05, "PBEsol": 1.13, "RPBE": 1.02}, "resistance": {"r²SCAN": {"specific_resistance_fOhm_m2": 0.672, "conductance_per_fOhm_m2": 0.8338, "perfect_crystal's_ballistic_conductance_per_fOhm_m2": {"lower grain": 1.87, "upper grain": 1.93}, "percent_of_channels_reflected": {"lower grain": 55.3, "upper grain": 56.7}, "percent_that_must_reflect_for_want_of_a_channel_at_the_same_wavevector_of_this_cell": {"lower grain": 3.0, "upper grain": 6.0}, "change_in_the_resistance_on_every_other_k_point_percent": 1.0}, "PBEsol": {"specific_resistance_fOhm_m2": 0.652, "conductance_per_fOhm_m2": 0.8513, "perfect_crystal's_ballistic_conductance_per_fOhm_m2": {"lower grain": 1.88, "upper grain": 1.95}, "percent_of_channels_reflected": {"lower grain": 54.7, "upper grain": 56.3}, "percent_that_must_reflect_for_want_of_a_channel_at_the_same_wavevector_of_this_cell": {"lower grain": 2.0, "upper grain": 6.0}, "change_in_the_resistance_on_every_other_k_point_percent": 1.1}, "LAK": {"specific_resistance_fOhm_m2": 0.696, "conductance_per_fOhm_m2": 0.8134, "perfect_crystal's_ballistic_conductance_per_fOhm_m2": {"lower grain": 1.85, "upper grain": 1.9}, "percent_of_channels_reflected": {"lower grain": 56.0, "upper grain": 57.3}, "percent_that_must_reflect_for_want_of_a_channel_at_the_same_wavevector_of_this_cell": {"lower grain": 3.0, "upper grain": 5.0}, "change_in_the_resistance_on_every_other_k_point_percent": 0.6}}, "its_range_across_methods_as_percent_of_their_mean": 6.5, "resistivity_that_one_such_boundary_across_a_line_every_10_nm_would_add_uOhm_cm": {"r²SCAN": 6.72, "PBEsol": 6.52, "LAK": 6.96}, "resistance_over_that_of_a_wall_that_scatters_every_electron_at_random": {"r²SCAN": 1.3, "PBEsol": 1.2, "LAK": 1.3}, "copper_by_the_same_methods": {"of": "the same boundary", "specific_resistance_fOhm_m2": {"r²SCAN": 0.145, "PBEsol": 0.145, "LAK": 0.148}, "this_one's_over_that": {"r²SCAN": 4.6, "PBEsol": 4.5, "LAK": 4.7}}, "another_form_of_this_boundary": {"about": "In r²SCAN, the next form, as the relaxation's mesh ranked them.", "energy_J_m2": 1.07, "specific_resistance_fOhm_m2": 0.682}, "the_boundary": {"about": "In r²SCAN, against the perfect crystal with as many atoms. An atom is disturbed if its dozen or so nearest neighbours lie, as a root mean square, over 0.29 Å from their places on either side.", "repeat's_area_A2": 155.9, "excess_volume_A3_per_A2": 0.14, "disturbed_atoms_per_nm2": 30.8, "thickness_of_their_layer_A": 7.2, "change_in_pairs_within_3.99_A_per_nm2": {"Nb–Nb": -5.1}, "shortest_distances_A": {"Nb–Nb": {"here": 2.51, "in_the_bulk": 2.86}}, "roomiest_hole's_distance_to_its_atoms_A": {"here": 2.18, "in_the_bulk": 1.85}}, "structure": {"repeat_in_the_plane_A": [[9.3435, 0.0, 0.0], [2.3359, 16.6815, 0.0]], "lower_crystal": {"fills_the_heights_below_A": -0.116, "vectors_A": [[-4.6718, 0.0, 0.0], [-2.3359, -16.6815, 0.0], [2.3359, 1.6354, 0.2313]], "atoms_A": [["Nb", 3.504, 8.341, 0.0]]}, "atoms_between_A": [["Nb", 3.504, 8.341, 0.0], ["Nb", 8.176, 8.341, 0.0], ["Nb", 5.85, 9.987, 0.171], ["Nb", 10.521, 9.987, 0.171], ["Nb", 8.192, 11.643, 0.315], ["Nb", 3.52, 11.643, 0.315], ["Nb", 5.857, 13.297, 0.506], ["Nb", 10.529, 13.297, 0.506], ["Nb", 8.186, 14.914, 0.778], ["Nb", 3.515, 14.914, 0.778], ["Nb", 5.841, 16.516, 1.163], ["Nb", 10.512, 16.516, 1.163], ["Nb", 1.16, 1.442, 1.565], ["Nb", 5.832, 1.442, 1.565], ["Nb", 3.488, 3.039, 1.784], ["Nb", 8.16, 3.039, 1.784], ["Nb", 1.154, 4.696, 2.001], ["Nb", 5.826, 4.696, 2.001], ["Nb", 8.169, 6.351, 2.133], ["Nb", 3.497, 6.351, 2.133], ["Nb", 5.841, 7.978, 2.302], ["Nb", 1.17, 7.978, 2.302], ["Nb", 3.514, 9.608, 2.484], ["Nb", 8.185, 9.608, 2.484], ["Nb", 10.528, 11.243, 2.62], ["Nb", 5.856, 11.243, 2.62], ["Nb", 8.193, 12.91, 2.793], ["Nb", 3.522, 12.911, 2.794], ["Nb", 5.853, 14.576, 3.07], ["Nb", 10.524, 14.576, 3.069], ["Nb", 8.18, 16.229, 3.472], ["Nb", 3.509, 16.229, 3.473], ["Nb", 8.173, 1.168, 3.904], ["Nb", 3.501, 1.168, 3.904], ["Nb", 3.491, 4.271, 4.145], ["Nb", 8.162, 4.271, 4.145], ["Nb", 1.157, 2.759, 4.318], ["Nb", 5.829, 2.759, 4.318], ["Nb", 1.161, 5.933, 4.519], ["Nb", 5.833, 5.932, 4.52], ["Nb", 3.507, 7.611, 4.648], ["Nb", 8.179, 7.611, 4.648], ["Nb", 10.52, 9.205, 4.804], ["Nb", 5.849, 9.205, 4.804], ["Nb", 8.188, 10.83, 4.943], ["Nb", 3.516, 10.831, 4.943], ["Nb", 10.524, 12.452, 5.028], ["Nb", 5.852, 12.452, 5.028], ["Nb", 3.516, 14.176, 5.296], ["Nb", 8.188, 14.175, 5.296], ["Nb", 10.519, 15.908, 5.716], ["Nb", 5.847, 15.908, 5.716], ["Nb", 5.842, 0.779, 6.249], ["Nb", 1.171, 0.779, 6.249], ["Nb", 3.509, 5.25, 6.461], ["Nb", 8.18, 5.25, 6.461], ["Nb", 3.503, 2.316, 6.654], ["Nb", 8.174, 2.315, 6.654], ["Nb", 1.171, 7.141, 6.915], ["Nb", 5.843, 7.141, 6.916], ["Nb", 8.182, 8.966, 7.172], ["Nb", 3.511, 8.966, 7.172], ["Nb", 5.852, 13.793, 7.262], ["Nb", 10.524, 13.793, 7.262], ["Nb", 8.187, 12.256, 7.391], ["Nb", 3.515, 12.256, 7.391], ["Nb", 10.52, 10.675, 7.433], ["Nb", 5.849, 10.675, 7.434], ["Nb", 5.846, 4.076, 7.652], ["Nb", 1.174, 4.077, 7.653], ["Nb", 8.183, 15.164, 7.927], ["Nb", 3.512, 15.163, 7.927], ["Nb", 10.516, 16.598, 8.593], ["Nb", 5.845, 16.598, 8.593], ["Nb", 3.509, 6.453, 8.665], ["Nb", 8.181, 6.453, 8.665], ["Nb", 5.845, 1.577, 8.984], ["Nb", 1.173, 1.577, 8.984], ["Nb", 10.516, 8.568, 9.16], ["Nb", 5.844, 8.568, 9.16], ["Nb", 3.51, 3.653, 9.327], ["Nb", 8.181, 3.653, 9.326], ["Nb", 3.509, 10.743, 9.507], ["Nb", 8.181, 10.743, 9.507], ["Nb", 5.843, 13.262, 9.752], ["Nb", 10.514, 13.263, 9.752], ["Nb", 5.846, 5.954, 10.112], ["Nb", 1.174, 5.954, 10.112], ["Nb", 8.182, 15.702, 10.452], ["Nb", 3.51, 15.702, 10.452], ["Nb", 3.51, 8.257, 10.732], ["Nb", 8.182, 8.257, 10.732], ["Nb", 8.182, 1.241, 10.862], ["Nb", 3.51, 1.241, 10.862], ["Nb", 10.516, 10.583, 11.043], ["Nb", 5.844, 10.583, 11.043], ["Nb", 5.845, 3.434, 11.103], ["Nb", 1.173, 3.434, 11.102], ["Nb", 3.508, 12.943, 11.344], ["Nb", 8.179, 12.943, 11.344], ["Nb", 3.511, 5.644, 11.719], ["Nb", 8.183, 5.644, 11.719], ["Nb", 5.844, 15.265, 11.912], ["Nb", 10.515, 15.265, 11.912], ["Nb", 5.846, 7.956, 12.304], ["Nb", 1.174, 7.956, 12.304], ["Nb", 5.844, 0.89, 12.425], ["Nb", 1.173, 0.89, 12.425], ["Nb", 3.508, 10.309, 12.657], ["Nb", 8.18, 10.309, 12.657], ["Nb", 3.509, 3.122, 12.811], ["Nb", 8.181, 3.122, 12.811], ["Nb", 10.514, 12.611, 12.935], ["Nb", 5.842, 12.611, 12.935], ["Nb", 5.846, 5.343, 13.34], ["Nb", 1.174, 5.343, 13.34], ["Nb", 3.506, 14.875, 13.491], ["Nb", 8.178, 14.876, 13.491], ["Nb", 8.18, 7.657, 13.921], ["Nb", 3.508, 7.657, 13.921], ["Nb", 8.179, 0.498, 14.03], ["Nb", 3.507, 0.498, 14.03], ["Nb", 10.515, 9.961, 14.3], ["Nb", 5.843, 9.962, 14.3], ["Nb", 1.172, 2.762, 14.451], ["Nb", 5.844, 2.762, 14.451], ["Nb", 8.177, 12.233, 14.637], ["Nb", 3.506, 12.233, 14.638], ["Nb", 8.18, 5.011, 14.95], ["Nb", 3.508, 5.012, 14.95], ["Nb", 5.84, 14.514, 15.108], ["Nb", 10.511, 14.514, 15.108], ["Nb", 1.169, 7.307, 15.502], ["Nb", 5.841, 7.307, 15.502], ["Nb", 5.84, 0.129, 15.64], ["Nb", 1.169, 0.129, 15.64], ["Nb", 3.503, 9.609, 15.919], ["Nb", 8.175, 9.609, 15.919], ["Nb", 3.503, 2.399, 16.095], ["Nb", 8.175, 2.399, 16.095]], "upper_crystal": {"fills_the_heights_above_A": 16.21, "vectors_A": [[-4.6718, 0.0, 0.0], [2.3359, -16.6815, 0.0], [0.0, -7.1959, 0.2313]], "atoms_A": [["Nb", 3.503, 2.399, 16.095]]}}, "notes_on_the_results": {"doubts": ["Atoms in the middle between the two boundaries lie up to 0.2 Å from the crystal's sites, so the junction is strained where it meets the perfect crystals, and a longer cell may give other values.", "In r²SCAN and PBEsol: a crystal's potential in the slab strays from its bulk's by over 0.15 eV somewhere, so the slab may be too short."]}, "run_times": ["r²SCAN relaxation of the bulk, in our DFT code (1 atoms): 9 s on one H100.", "search for the boundary's low forms, on the learned potentials NEP89, PET-MAD-XS and PET-MAD, 3 runs: 2,266 to 2,304 s each on 32 vCPUs (AMD EPYC).", "r²SCAN relaxation of a form of the boundary, in our DFT code, 5 runs (262 to 276 atoms): 18 to 28 s each on one H100.", "r²SCAN single points of the grains' perfect crystals, in our DFT code, 2 runs (1 atoms): 7 to 13 s each on one H100.", "r²SCAN single point of the bicrystal, in our DFT code, 2 runs (262 to 276 atoms): 149 to 157 s each on one H100.", "PBEsol relaxation of the bulk, in our DFT code (1 atoms): 9 s on one H100.", "PBEsol single point of the bicrystal, in our DFT code (276 atoms): 93 s on one H100.", "PBEsol single points of the grains' perfect crystals, in our DFT code (1 atoms): 16 s on one H100.", "RPBE relaxation of the bulk, in our DFT code (1 atoms): 9 s on one H100.", "RPBE single point of the bicrystal, in our DFT code (276 atoms): 77 s on one H100.", "RPBE single points of the grains' perfect crystals, in our DFT code (1 atoms): 12 s on one H100.", "r²SCAN transmission in our DFT code, 2 runs (392 to 400 atoms): 291 to 298 s each on one H100.", "PBEsol transmission in our DFT code (400 atoms): 285 s on one H100.", "LAK transmission in our DFT code (400 atoms): 949 s on one H100."]}